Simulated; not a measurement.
{"formula": "ZrMn5Ga7", "space_group": "Imm2", "property": "orbital make-up of the electronic states", "method": {"name": "r²SCAN, with Löwdin's projections of the states", "program": "our DFT code", "known_error": "In our tests on 61 crystals, our DFT code and VASP agreed within 0.05 eV on a centre and 1 point on a share nine times in ten, but another choice of orbitals often changes a share by 10 to 60% of itself, and typically moves a centre by 0.1 eV, or by 0.3 for an early metal's d and 0.7 for a metal's p."}, "notes": ["Our DFT code projects the states on free atoms' orbitals, made orthogonal by Löwdin's method, and our own script averages over energy, so counts and shares are approximate.", "A shell's centre is the mean energy of the middle 80% of its filled states, over all its element's atoms, and its marks are the means around their 10% and 90% points. Its count includes its share of the bonds, so a formally empty shell has one too.", "Energies are from the Fermi level, and states are counted down to −12 eV, or −17 for Zr 4d, Ga 4s and Ga 4p. A shell may have gaps between its marks, so its centre is a mean and needn't be a level. Weight in a distant band can pull a mark far out, and the centre too.", "Densities of states are of both spins, and are converged to about 5%, except beside narrow peaks and in dips. Those at the Fermi level are averaged over about 0.1 eV, so beside a steep edge they take in its tail.", "The rest of the states lies in shells that aren't named, such as most elements' outer s, or in no orbital, as between the atoms. Most metals' empty p shells aren't projected on, so their neighbours' counts and shares take in part of that weight.", "The remaining notes are on the crystal's structure and ground state.", "r²SCAN can give a metal moments that are too large, or that the real one lacks, and can choose the wrong order.", "r²SCAN's large moments on Mn made several metals' volumes over 5% too large in our tests."], "caution": "The crystal's structure or ground state is in some doubt; see the notes after the results.", "structure": {"cell": {"a": 5.234, "b": 8.641, "c": 8.635}, "sites": [["Zr", "2a", 0, 0, 0], ["Mn", "2b", 0, 0.5, 0.2644], ["Mn", "8e", 0.2439, 0.2513, 0.7583], ["Ga", "2a", 0, 0, 0.3442], ["Ga", "2a", 0, 0, 0.6666], ["Ga", "2b", 0, 0.5, 0.7468], ["Ga", "4d", 0, 0.3184, 0.4983], ["Ga", "4d", 0, 0.3373, 0.0201]], "relaxed_in": "r²SCAN", "starting_structure": "a calculated one from the Alexandria database"}, "values": {"filled_shells": {"Zr 4d": {"electrons_per_atom": 3.1, "centre_eV": -2.26, "lower_mark_eV": -6.2, "upper_mark_eV": -0.5}, "Mn 3d": {"electrons_per_atom": 5.8, "centre_eV": -2.5, "lower_mark_eV": -4.4, "upper_mark_eV": -0.8}, "Ga 4s": {"electrons_per_atom": 1.2, "centre_eV": -6.77, "lower_mark_eV": -10.1, "upper_mark_eV": -2.4}, "Ga 4p": {"electrons_per_atom": 2.3, "centre_eV": -3.76, "lower_mark_eV": -8.4, "upper_mark_eV": -0.9}}, "states_at_the_fermi_level_per_eV_per_atom": 0.43, "mean_states_per_eV_per_atom_in_ranges_from_the_fermi_level": {"−1.5 to 0 eV": 0.64, "−0.3 to 0 eV": 0.47, "0 to 0.3 eV": 0.52, "0 to 1.5 eV": 0.61}, "shares_at_the_fermi_level_percent": {"Mn 3d": 54, "Ga 4p": 24, "Zr 4d": 13, "Ga 4s": 5, "the rest": 5}, "states_at_the_fermi_level_per_eV_per_atom_of_its_element": {"Zr 4d": 0.73, "Mn 3d": 0.61, "Ga 4s": 0.038, "Ga 4p": 0.19}}, "ground_state": {"method": "r²SCAN", "program": "our DFT code", "energy_above_hull_meV_per_atom": 87, "magnetic_order": "antiferromagnetic"}, "notes_on_the_results": {"notes": ["Within 1.5 eV of the Fermi level the density of states, per eV and atom and averaged over about 0.1 eV, is highest (0.80) at −1.40 eV. Within 1.5 eV of the Fermi level it is lowest (0.42) at −0.05 eV.", "The remaining notes are on the crystal's structure and ground state.", "A non-collinear magnetic order, of which none was calculated, is likely to be lower.", "In its magnetic order, a distortion strains the crystal by up to 0.8% and shifts atoms by up to 0.05 Å, which is averaged out in the structure that is given."]}, "run_times": {"this_property": ["Our DFT code, r²SCAN single point with density of states (26 atoms, 6×6×6 k-mesh, 11×11×11 k-mesh for the density of states, spin-polarised): 20 min on 16 vCPUs (AMD EPYC)."]}}